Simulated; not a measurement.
{"formula": "Y4RhZn2Al", "space_group": "R-3m", "property": "Bader charges", "method": {"name": "r²SCAN, with Bader's analysis of the density", "program": "our DFT code", "known_error": "In our tests on over 100 crystals, our DFT code's and VASP's mean charges of an element differed by 0.01 e in the median, and by about 0.3 e at most, in perchlorates, where our DFT code's match a calculation with all the electrons."}, "notes": ["Sites are numbered by element in the order of the structure's list, and are given only where an element's atoms differ by 0.05 e or more.", "A Bader charge is not an oxidation state: in a salt it's usually smaller, and in an alloy it also counts how the atoms share the space.", "Our own script averages the atoms' charges, and gives any maximum of the density on a bond between two like atoms of a non-metal or metalloid to those atoms.", "Electrons between the atoms, as in an electride, count as an atom's unless the density has a maximum there."], "structure": {"cell": {"a": 5.004, "c": 24.413}, "sites": [["Y", "6c", 0, 0, 0.1193], ["Y", "6c", 0, 0, 0.3706], ["Rh", "3a", 0, 0, 0], ["Zn", "6c", 0, 0, 0.2439], ["Al", "3b", 0, 0, 0.5]], "relaxed_in": "r²SCAN", "starting_structure": "a calculated one from the Alexandria database"}, "values": {"mean_charges_e": {"Y": 1.49, "Rh": -2.24, "Zn": -1.19, "Al": -1.35}, "charges_of_unlike_sites_e": {"Y1": 1.46, "Y2": 1.51}, "mean_basin_volumes_Å3": {"Y": 16.7, "Rh": 31.3, "Zn": 24.8, "Al": 28.8}}, "ground_state": {"method": "r²SCAN", "program": "our DFT code", "energy_above_hull_meV_per_atom": 28, "magnetic_order": "none"}, "run_times": {"this_property": ["Our DFT code, r²SCAN single point with Bader charges (8 atoms, 500 k-points): 22 s on 4 vCPUs (AMD EPYC)."]}}